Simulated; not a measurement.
{"formula": "K2CeUN4", "space_group": "P2/m", "property": "Bader charges", "method": {"name": "r²SCAN, with Bader's analysis of the density", "program": "our DFT code", "known_error": "In our tests on over 100 crystals, our DFT code's and VASP's mean charges of an element differed by 0.01 e in the median, and by about 0.3 e at most, in perchlorates, where our DFT code's match a calculation with all the electrons."}, "notes": ["A Bader charge is not an oxidation state: in a salt it's usually smaller, and in an alloy it also counts how the atoms share the space.", "Our own script averages the atoms' charges, and gives any maximum of the density on a bond between two like atoms of a non-metal or metalloid to those atoms.", "The values leave out spin–orbit coupling.", "The remaining notes are on the crystal's structure and ground state.", "In our tests against measurement, r²SCAN bound U₂N₃ too strongly, by 0.12 to 0.15 eV per atom, though it had UN's formation energy right.", "The gap in r²SCAN is typically 20 to 30% too narrow, by our tests.", "With spin–orbit coupling a gap in r²SCAN is usually too narrow, so it needn't be nearer the real one than the gap without."], "values": {"mean_charges_e": {"K": 0.77, "Ce": 2.02, "U": 2.47, "N": -1.51}, "mean_basin_volumes_Å3": {"K": 20.0, "Ce": 17.5, "U": 16.1, "N": 16.5}}, "structure": {"cell": {"a": 6.127, "b": 3.595, "c": 6.648, "beta": 107.46}, "sites": [["K", "1a", 0, 0, 0], ["K", "1e", 0.5, 0.5, 0], ["Ce", "1f", 0, 0.5, 0.5], ["U", "1g", 0.5, 0, 0.5], ["N", "2m", 0.2513, 0, 0.6606], ["N", "2n", 0.2931, 0.5, 0.3365]], "relaxed_in": "r²SCAN", "starting_structure": "a calculated one from the Alexandria database"}, "ground_state": {"method": "r²SCAN", "program": "our DFT code", "energy_above_hull_meV_per_atom": 0, "magnetic_order": "none"}, "run_times": {"this_property": ["Our DFT code, r²SCAN single point with Bader charges (8 atoms, 280 k-points): 77 s on 4 vCPUs (Intel Xeon)."]}}